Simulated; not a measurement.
{"formula": "C14H16CuF6N8O6S2", "space_group": "P-1", "property": "orbital make-up of the electronic states", "method": {"name": "r²SCAN+rVV10, with Löwdin's projections of the states", "program": "our DFT code", "known_error": "In our tests on 61 crystals, our DFT code and VASP agreed within 0.05 eV on a centre and 1 point on a share nine times in ten, but another choice of orbitals often changes a share by 10 to 60% of itself, and typically moves a centre by 0.1 eV, or by 0.3 for an early metal's d and 0.7 for a metal's p."}, "notes": ["Our DFT code projects the states on free atoms' orbitals, made orthogonal by Löwdin's method, and our own script averages over energy, so counts and shares are approximate.", "A shell's centre is the mean energy of the middle 80% of its filled states, over all its element's atoms, and its marks are the means around their 10% and 90% points. Its count includes its share of the bonds, so a formally empty shell has one too.", "Energies are from the valence-band top, and states are counted down to −12 eV. A shell may have gaps between its marks, so its centre is a mean and needn't be a level. Weight in a distant band can pull a mark far out, and the centre too.", "The shares of the highest filled and the lowest empty state are means over any states that are degenerate with them. Those within 0.3 eV can differ, since a flatter band nearby can outweigh that state.", "The rest of the states lies in shells that aren't named, such as most elements' outer s, or in no orbital, as between the atoms. Most metals' empty p shells aren't projected on, so their neighbours' counts and shares take in part of that weight.", "The remaining notes are on the crystal's structure and ground state.", "Without a U, the gap in r²SCAN+rVV10 of a compound with moments on an open d shell can be several times too narrow.", "r²SCAN+rVV10 can choose the wrong magnetic order, or give one to a crystal that really has none."], "caution": "Some of these results are doubtful; see the notes after them.", "values": {"filled_shells": {"Cu 3d": {"electrons_per_atom": 9.3, "centre_eV": -1.99, "lower_mark_eV": -4.4, "upper_mark_eV": -0.5}, "C 2p": {"electrons_per_atom": 2.7, "centre_eV": -4.9, "lower_mark_eV": -9.9, "upper_mark_eV": -0.7}, "O 2p": {"electrons_per_atom": 4.8, "centre_eV": -3.62, "lower_mark_eV": -7.2, "upper_mark_eV": -1.5}, "N 2p": {"electrons_per_atom": 3.4, "centre_eV": -5.33, "lower_mark_eV": -10.0, "upper_mark_eV": -0.8}, "H 1s": {"electrons_per_atom": 0.6, "centre_eV": -6.84, "lower_mark_eV": -10.1, "upper_mark_eV": -4.4}, "S 3p": {"electrons_per_atom": 1.4, "centre_eV": -6.77, "lower_mark_eV": -10.4, "upper_mark_eV": -5.0}, "F 2p": {"electrons_per_atom": 5.1, "centre_eV": -6.51, "lower_mark_eV": -10.0, "upper_mark_eV": -4.6}}, "shares_within_0.3_eV_of_the_valence_band_top_percent": {"N 2p": 38, "Cu 3d": 35, "C 2p": 9, "H 1s": 1, "the rest": 17}, "shares_within_0.3_eV_of_the_conduction_band_bottom_percent": {"Cu 3d": 60, "N 2p": 22, "C 2p": 3, "H 1s": 1, "the rest": 14}, "shares_of_the_highest_filled_state_percent": {"N 2p": 38, "Cu 3d": 33, "C 2p": 12, "H 1s": 1, "the rest": 16}, "shares_of_the_lowest_empty_state_percent": {"Cu 3d": 60, "N 2p": 22, "C 2p": 3, "H 1s": 1, "the rest": 15}, "other_spins_edge_below_the_valence_band_top_eV": 0.3, "other_spins_edge_above_the_conduction_band_bottom_eV": 2.51, "top_and_bottom_have_opposite_spins": true}, "structure": {"cell": {"a": 8.231, "b": 8.637, "c": 9.546, "alpha": 111.93, "beta": 92.03, "gamma": 116.87}, "sites": [["Cu", "1a", 0, 0, 0], ["C", "2i", 0.0723, 0.9185, 0.6809], ["C", "2i", 0.1713, 0.0104, 0.5936], ["C", "2i", 0.2444, 0.2049, 0.687], ["C", "2i", 0.2841, 0.6135, 0.3792], ["C", "2i", 0.4297, 0.2309, 0.1083], ["C", "2i", 0.4239, 0.7784, 0.8237], ["C", "2i", 0.4877, 0.0592, 0.2027], ["O", "2i", 0.034, 0.3235, 0.1261], ["O", "2i", 0.074, 0.6439, 0.1953], ["O", "2i", 0.3144, 0.5702, 0.0973], ["N", "2i", 0.0845, 0.0486, 0.8188], ["N", "2i", 0.1908, 0.2219, 0.8203], ["N", "2i", 0.2633, 0.0854, 0.0955], ["N", "2i", 0.302, 0.9832, 0.1543], ["H", "2i", -0.0049, 0.7674, 0.6532], ["H", "2i", 0.1837, 0.9439, 0.4772], ["H", "2i", 0.2191, 0.3457, 0.914], ["H", "2i", 0.1976, 0.8582, 0.1513], ["H", "2i", 0.3273, 0.3307, 0.6683], ["H", "2i", 0.2749, 0.6845, 0.8019], ["H", "2i", 0.4365, 0.3345, 0.0683], ["H", "2i", 0.4577, 1.0085, 0.7504], ["S", "2i", 0.1631, 0.5281, 0.1767], ["F", "2i", 0.1605, 0.5922, 0.4676], ["F", "2i", 0.3675, 0.5143, 0.3876], ["F", "2i", 0.4146, 0.8002, 0.438]], "relaxed_in": "r²SCAN+rVV10", "starting_structure": "a measured one from the Crystallography Open Database"}, "ground_state": {"method": "r²SCAN+rVV10", "program": "our DFT code", "energy_above_hull_meV_per_atom": 304, "magnetic_order": "ferromagnetic", "kind_of_order_is_decided_in_this_method": false}, "notes_on_the_results": {"notes": ["What a shell has below the lowest energy that is counted, as in the 2s bands of N, O and F, is left out, so its count can be short. That limit may run through a band here, so the marks and centres of N 2p, H 1s, S 3p and F 2p may depend on it.", "The remaining notes are on the crystal's structure and ground state.", "Its volume ends 8% smaller than in the measured structure from which it began. The calculation leaves out thermal and zero-point expansion.", "The magnetic order is undecided, since the lowest states are too close to rank with confidence. The spins lie 8.2 Å or more apart and hardly couple, so they would be paramagnetic at all but the lowest temperatures."]}, "run_times": {"this_property": ["Our DFT code, r²SCAN+rVV10 single point with density of states (53 atoms, 48 k-points, 448-point k-mesh for the density of states, spin-polarised): 4.7 min on 16 vCPUs (AMD EPYC)."]}}